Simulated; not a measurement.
{"formula": "SrZnSb", "space_group": "C2/m", "property": "spin–orbit splittings at the band edges", "method": {"name": "r²SCAN with spin–orbit coupling", "program": "dft", "known_error": "In our tests on 11 semiconductors with no atom heavier than tellurium, r²SCAN's split-off energies were typically 5% under the measured ones (in Carrier and Wei, arXiv:cond-mat/0403409), while its gaps are usually too narrow, and its spin splittings have had only one test against measurement (Sakano et al., arXiv:1205.3005)."}, "notes": ["The bands, and so the gap, were made self-consistent with spin–orbit coupling, with no atom moved.", "The crystal has an inversion, which with time reversal keeps every level twofold, so no band's spins are split.", "Coordinates of k are in the reciprocal axes of the conventional cell.", "The remaining notes are on the crystal's structure and ground state.", "Without spin–orbit coupling, a narrow gap in r²SCAN+rVV10 of a compound of Sb, Te, Hg or Tl can be too wide as well as too narrow."], "values": {"r²SCAN_gap_without_the_coupling_eV": 0.57, "r²SCAN_gap_with_the_coupling_eV": 0.56, "valence_top_at": "near k = (0.98, 0.07, −0.01)", "conduction_bottom_at": "near k = (0.05, 0, −0.37)", "valence_spin_splitting_meV": 0, "valence_spin_splitting_coefficient_α_eV_Å": 0, "conduction_spin_splitting_meV": 0, "conduction_spin_splitting_coefficient_α_eV_Å": 0}, "structure": {"cell": {"a": 11.036, "b": 4.645, "c": 6.903, "beta": 99.2}, "sites": [["Sr", "4i", 0.122, 0, 0.2694], ["Zn", "4i", 0.3976, 0, 0.0644], ["Sb", "4i", 0.1731, 0, 0.7631]], "relaxed_in": "r²SCAN+rVV10", "starting_structure": "a calculated one from the Alexandria database"}, "ground_state": {"method": "r²SCAN+rVV10", "program": "dft", "energy_above_hull_meV_per_atom": 90, "magnetic_order": "none"}, "notes_on_the_results": {"notes": ["Without the coupling, neither edge is a threefold level that lies clear of the other bands, so no split-off energy is given."]}, "run_times": {"this_property": ["r²SCAN single point, 2 runs (6 atoms): 6 s (50 k-points) and 14 s (240 k-points) on 4 vCPUs (AMD EPYC).", "r²SCAN single point with band energies (6 atoms, 162 k-points, bands at 207 k-points): 8 s on 16 vCPUs (AMD EPYC).", "r²SCAN single point with band energies, 3 runs (6 atoms, 162 k-points): from 11 s (bands at 15 k-points) to 12 s (bands at 37 k-points) on 4 vCPUs (AMD EPYC), summing to 35 s.", "r²SCAN+SOC single point with band energies (6 atoms, 100 k-points, with a search for the band edges over many further k-points): 17 s on 16 vCPUs (AMD EPYC).", "Together these used 10 vCPU-minutes."]}}